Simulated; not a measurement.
{"formula": "Tb4Zn5Ge6", "space_group": "Cmc2_1", "property": "Bader charges", "method": {"name": "r²SCAN, with Bader's analysis of the density", "program": "our DFT code", "known_error": "In our tests on ten compounds of lanthanides with 4f in the core, our DFT code's charge on the lanthanide was 0.03 to 0.08 e higher than VASP's, and no other element's differed by more."}, "notes": ["Sites are numbered by element in the order of the structure's list, and are given only where an element's atoms differ by 0.05 e or more.", "A Bader charge is not an oxidation state: in a salt it's usually smaller, and in an alloy it also counts how the atoms share the space.", "Our own script averages the atoms' charges, and gives any maximum of the density on a bond between two like atoms of a non-metal or metalloid to those atoms.", "Electrons between the atoms, as in an electride, count as an atom's unless the density has a maximum there.", "The remaining notes are on the crystal's structure and ground state.", "Tb is calculated as trivalent, with its 4f electrons held in the core, so their moment and levels are left out. Its PAW file is pslibrary's, regenerated with an added f projector that was set by agreement with VASP."], "structure": {"cell": {"a": 4.235, "b": 18.349, "c": 15.698}, "sites": [["Tb", "4a", 0, 0.0319, 0], ["Tb", "4a", 0, 0.0365, 0.2717], ["Tb", "4a", 0, 0.1741, 0.4541], ["Tb", "4a", 0, 0.1794, 0.8124], ["Zn", "4a", 0, 0.1472, 0.1385], ["Zn", "4a", 0, 0.2901, 0.1427], ["Zn", "4a", 0, 0.3457, 0.4941], ["Zn", "4a", 0, 0.4282, 0.2146], ["Zn", "4a", 0, 0.4302, 0.055], ["Ge", "4a", 0, 0.1175, 0.635], ["Ge", "4a", 0, 0.2132, 0.2752], ["Ge", "4a", 0, 0.2219, 1.0002], ["Ge", "4a", 0, 0.4305, 0.8987], ["Ge", "4a", 0, 0.4341, 0.3691], ["Ge", "4a", 0, 0.4398, 0.6336]], "relaxed_in": "r²SCAN", "starting_structure": "a calculated one from the Materials Project"}, "values": {"mean_charges_e": {"Tb": 1.54, "Zn": 0.04, "Ge": -1.06}, "charges_of_unlike_sites_e": {"Tb1": 1.51, "Tb2": 1.54, "Tb3": 1.55, "Tb4": 1.56, "Zn1": 0.1, "Zn2": 0.2, "Zn3": 0.06, "Zn4": -0.04, "Zn5": -0.1, "Ge1": -0.99, "Ge2": -1.14, "Ge3": -1.08, "Ge4": -1.09, "Ge5": -1.12, "Ge6": -0.97}, "mean_basin_volumes_Å3": {"Tb": 17.9, "Zn": 15.9, "Ge": 25.7}}, "ground_state": {"method": "r²SCAN", "program": "our DFT code", "energy_above_hull_meV_per_atom": 97, "magnetic_order_without_4f_moments": "none"}, "notes_on_the_results": {"notes": ["The remaining notes are on the crystal's structure and ground state.", "The crystal lies 97 meV per atom above another structure of this formula, one from Alexandria in space group Cmc2_1 too but with its atoms arranged differently."]}, "run_times": {"this_property": ["Our DFT code, r²SCAN single point with Bader charges (30 atoms, 160 k-points): 3.0 min on 16 vCPUs (Intel Xeon)."]}}